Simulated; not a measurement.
{"step": "Ir(Me-amd)* → Ir(CH3NC(CH3)NCH2)* + H*", "abbreviations": {"Me-amd": "N,N'-dimethylacetamidinate, C4H9N2"}, "face": "Ir(111)", "about": "Part of a network of reactions for the thermal atomic layer deposition of Ir on itself. The slab was cut from the crystal at rev-vdW-DF2's lattice (a = 3.859 Å), and is 11.1 Å thick, with its lowest 67% of atoms held. In rev-vdW-DF2's tests of this slab with Cl, CO and an adatom, a finer k-mesh than the energies' moved an energy of adsorption by up to 0.02 eV (1.0%), a wider cell (where the site was the same) by 0.05 eV (2.3%), and more held layers by 0.06 eV (2.9%), where the percentages are of those energies' mean size.", "method": "Plane-wave PAW DFT in our DFT code. rev-vdW-DF2 made the structures and vibrations, from starts that learned potentials proposed, and r²SCAN+rVV10, optB88-vdW and RPBE are single points on those structures. optB88-vdW is close kin to rev-vdW-DF2, so their agreement shows little, and RPBE has no dispersion, so it binds large fragments too weakly. A star marks what is adsorbed. Each fragment is alone in its cell on a clean face, where a film that grows is crowded and rough. Energies are electronic, with no zero-point energy unless they say so. The slab is Ir96, with its lowest 64 atoms held, in a cell of 1.03 nm² by 30 Å, with a dipole correction. Its k-mesh is 2×2 shifted for structures and 3×3 shifted for energies, which are extrapolated from a Gaussian smearing of 0.2 eV. Each energy had a search for lower electronic states. rev-vdW-DF2's also tested for a magnet, and the other methods have spin only where it found one. Wavenumbers are with the slab held still, so by the reduced mass the stretch of a bond to one of its atoms is too low, by up to about half where that atom is much the lighter. Reactants and products are each at their lowest found, and apart, from runs that aren't among those timed here. Atoms count as bonded within 1.22 times the sum of their covalent radii plus 0.1 Å, and hollows of different stacking aren't told apart.", "search": "The learned potential PET-MAD began 18 scans and 40 guesses with the bonds half made, and refined the lowest, which it also tried at 24 other places. Another learned potential climbed from 32 copies of the lowest tops. DFT tried 2 of the lowest paths, and a lower one may exist. Moves between sites and conformers are taken to be faster than the step. One calculator jumped between all these structures, which is the likely cause of any warning on its trajectory's energy.", "known_errors": ["Against 15 barriers of small molecules on Ru, Rh, Ir and NiAl, derived from measurements (three are those of functionals that match molecular beams, one of them RPBE), the mean absolute error was 0.41 eV (46% of the mean size) in rev-vdW-DF2, 0.50 (55%) in r²SCAN+rVV10, 0.35 (39%) in optB88-vdW and 0.16 (18%) in RPBE. On average rev-vdW-DF2 put the 7 from the gas 0.56 eV (77%) too low, the 5 splittings on the surface 0.29 eV (31%) too low and the 3 recombinations 0.28 eV (22%) too high. In rev-vdW-DF2, 29 differences between them of over 0.2 eV (0.87 on average) were 58% off, and 86% had the right sign. So rev-vdW-DF2 missed our pass mark (0.2 eV and 25%, with differences under 50% off and 85% right in sign). RPBE met it. Trends between faces are barely tested. No measured case had a halogen, a precursor or a large ligand, or was on Mo or a silicide.", "In all 26 whole reactions that were checked against tabulated enthalpies (of metal halides, carbonyls and RuO₄), all four methods put the way from the gaseous precursor to the film too far uphill, by a mean 1.6 to 1.9 eV a molecule (47% to 57% of the mean size). Their spread doesn't show this error, and how it's shared among the steps is unknown.", "A random 162 steps were searched again on PET-MAD alone, about three times as hard and from another seed. In rev-vdW-DF2 its top was over 0.1 eV lower (about 14% of a typical barrier) in 24, and that much higher in 11. Only 10 of the lower ones were converged saddles that lead to the products, and those were at most 0.5 eV lower.", "As a test of the program alone, VASP made r²SCAN+rVV10 single points on the same structures for 1099 steps of smaller fragments without spin. Its barriers differed from our DFT code's by a mean 0.004 eV (0.6% of their mean size), and by at most 0.03."], "outcome": "The top is a saddle that was converged on DFT's forces, with a negative curvature along its mode. DFT relaxations from its two sides gave the structures before and after it. Those could stop at 0.05 eV/Å, so either may be a shelf and no true minimum.", "top_above_the_reactants_eV": {"rev-vdW-DF2": 0.82, "r²SCAN+rVV10": 0.73, "optB88-vdW": 0.94, "RPBE": 1.29, "range": "0.56 eV, 59% of their mean size (0.21 eV without RPBE)"}, "reaction_energy_eV": {"rev-vdW-DF2": -0.21, "r²SCAN+rVV10": -0.35, "optB88-vdW": -0.13, "RPBE": 0.26, "range": "0.61 eV, 257% of their mean size (0.22 eV without RPBE)", "signs": "differ, but only by RPBE's"}, "rates": {"about": "By transition-state theory, at kT/h over the highest in free energy of the top and the two sides, with no tunnelling, diffusion or count of equivalent paths. Where two fragments meet, a constant is per site, and is to be multiplied by both coverages. The adsorbate's atoms vibrate harmonically on a rigid slab, with imaginary modes and those under 50 cm⁻¹ raised to that, which understates the entropy of what is loosely bound.", "°C": [200, 300, 400], "forward": {"rev-vdW-DF2_zero_point_change_to_the_top_eV": -0.12, "rev-vdW-DF2_prefactor_over_the_top_at_300_°C_per_s": "2.8e+11", "log10_rate_constant_per_s": {"rev-vdW-DF2": [4.0, 5.3, 6.2], "r²SCAN+rVV10": [5.0, 6.1, 6.9], "optB88-vdW": [2.7, 4.2, 5.3], "RPBE": [-1.0, 1.2, 2.7], "range": [6.0, 4.9, 4.2], "range_without_RPBE": [2.3, 1.9, 1.6]}}, "backward": {"rev-vdW-DF2_zero_point_change_to_the_top_eV": -0.02, "rev-vdW-DF2_prefactor_over_the_top_at_300_°C_per_s": "6.8e+12", "log10_rate_constant_per_s": {"rev-vdW-DF2": [2.0, 3.9, 5.3], "r²SCAN+rVV10": [1.6, 3.6, 5.0], "optB88-vdW": [1.6, 3.6, 5.0], "RPBE": [2.1, 4.0, 5.3], "range": [0.5, 0.4, 0.3], "range_without_RPBE": [0.4, 0.3, 0.3]}}}, "in_rev-vdW-DF2": {"apart": {"Ir(Me-amd)*": "Ir to 3 Ir", "Ir(CH3NC(CH3)NCH2)*": "Ir to 3 Ir; C to 1 Ir; N to 1 Ir", "H*": "H to 1 Ir"}, "along_the_path": {"before": {"eV_against_the_top_on_the_structures_mesh": -0.44, "parting_C2–H4_Å": 1.11, "bonded": "Ir to 3 Ir; N to 1 Ir"}, "top": {"eV_against_the_top_on_the_structures_mesh": 0.0, "parting_C2–H4_Å": 1.43, "bonded": "Ir to 3 Ir; C to 1 Ir; H to 1 Ir; N to 1 Ir"}, "after": {"eV_against_the_top_on_the_structures_mesh": -0.85, "parting_C2–H4_Å": 2.63, "bonded": "Ir to 3 Ir; C to 1 Ir; H to 3 Ir; N to 1 Ir"}}, "at_the_top": {"bonds_to_the_slab_Å": {"Ir1–Ir(s)": [2.42, 2.43, 2.58], "C2–Ir(s)": [2.29], "H4–Ir(s)": [1.65], "N6–Ir(s)": [2.08]}, "own_bonds_Å": {"C2–N6": 1.45, "N6–C7": 1.34, "C7–C8": 1.51, "Ir1–N12": 2.0, "C7–N12": 1.35, "N12–C13": 1.47}, "bader_charge_e": -0.04, "bader_charges_e": {"Ir1": 0.19, "C2": 0.21, "N6": -1.03, "C7": 1.0, "C8": 0.02, "N12": -1.05, "C13": 0.33}, "work_function_eV": {"clean": 5.75, "with_it": 3.69}, "d_band_centre_of_the_bonded_atoms_when_clean_eV": -2.13, "largest_move_of_a_slab_atom_Å": 0.14, "wavenumbers_cm-1": "701i 46 71 80 94 117 147 166 182 211 243 258 302 320 384 421 517 547 570 675 799 852 978 997 1014 1068 1085 1118 1130 1212 1335 1354 1373 1387 1408 1431 1439 1452 1463 1972 2899 2910 2944 2949 2975 2981 3029 3062", "structure_Å": "Ir1 0.00 0.00 1.84; C2 -3.66 3.06 2.28; H3 -4.72 2.75 2.36; H4 -3.23 4.23 1.58; H5 -3.43 3.71 3.14; N6 -2.73 1.95 2.16; C7 -2.24 1.44 3.29; C8 -2.90 1.81 4.60; H9 -3.97 2.00 4.45; H10 -2.81 1.01 5.33; H11 -2.45 2.71 5.03; N12 -1.18 0.60 3.34; C13 -0.77 0.01 4.62; H14 -1.54 -0.66 5.02; H15 0.13 -0.59 4.44; H16 -0.52 0.77 5.37; Ir(s) -1.29 -0.97 0.03; Ir(s) 0.22 1.60 0.03; Ir(s) 1.64 -0.93 0.08; Ir(s) -3.92 3.83 0.13; Ir(s) -2.53 1.49 0.14"}}, "run_times": ["a search for a fragment's poses with the learned potential PET-MAD (112 atoms): 1,028 s on 16 vCPUs (AMD EPYC).", "a search for a step's saddles with the learned potential PET-MAD (112 atoms): 2,889 s on 16 vCPUs (Intel Xeon).", "rev-vdW-DF2 search for a saddle and its ends in our DFT code, with the learned potential PET-MAD choosing the steps (112 atoms): 1,082 s on 16 vCPUs (AMD EPYC).", "rev-vdW-DF2 relaxation of a slab in our DFT code (96 atoms): 58 s on 16 vCPUs (AMD EPYC).", "rev-vdW-DF2 single point on a slab in our DFT code, with a search for lower electronic states, 3 runs (96 to 112 atoms): 37 to 807 s each on 16 vCPUs (AMD EPYC, Intel Xeon).", "r²SCAN+rVV10 single point on a slab in our DFT code, with a search for lower electronic states, 2 runs (96 to 112 atoms): 276 to 328 s each on 16 vCPUs (AMD EPYC).", "optB88-vdW single point on a slab in our DFT code, with a search for lower electronic states, 2 runs (96 to 112 atoms): 70 to 114 s each on 16 vCPUs (AMD EPYC).", "RPBE single point on a slab in our DFT code, with a search for lower electronic states, 2 runs (96 to 112 atoms): 52 to 81 s each on 16 vCPUs (AMD EPYC).", "searches for saddles and their ends with a learned potential, and not DFT (112 atoms): 18 s on one shared H100.", "rev-vdW-DF2 force constants of an adsorbate by finite differences in our DFT code, 3 runs (112 atoms): 1,138 to 2,529 s each on 16 vCPUs (AMD EPYC, Intel Xeon)."]}